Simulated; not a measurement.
{"formula": "Ti8S3", "space_group": "C2/m", "property": "vacancy", "of": {"defect": "S vacancy", "charge": 0}, "method": {"name": "r²SCAN supercell, relaxed in a fixed cell", "program": "dft", "known_error": "In 25 pure metals the vacancy's energy was 0.3 eV from the measured one on average and up to 1.1 eV off; no alloy or metallic compound was checked, and of magnetic compounds only two oxides, whose O vacancies were 0.3 and 0.9 eV too high."}, "notes": ["An element's sites are numbered in the order in which the structure lists them.", "The remaining notes are on the crystal's structure and ground state.", "r²SCAN can give a metal moments that are too large, or that the real one lacks, and can choose the wrong order."], "caution": "The crystal's structure or ground state is in some doubt; see the notes after the results.", "structure": {"cell": {"a": 24.967, "b": 3.317, "c": 19.18, "beta": 122.84}, "sites": [["Ti", "4i", 0.0092, 0, 0.4119], ["Ti", "4i", 0.0111, 0, 0.9256], ["Ti", "4i", 0.0602, 0, 0.7807], ["Ti", "4i", 0.1527, 0, 0.7017], ["Ti", "4i", 0.1632, 0, 0.3445], ["Ti", "4i", 0.2001, 0, 0.9684], ["Ti", "4i", 0.2345, 0, 0.5405], ["Ti", "4i", 0.2821, 0, 0.8929], ["Ti", "4i", 0.2957, 0, 0.3726], ["Ti", "4i", 0.3042, 0, 0.75], ["Ti", "4i", 0.3291, 0, 0.1618], ["Ti", "4i", 0.3781, 0, 0.5689], ["Ti", "4i", 0.4051, 0, 0.0851], ["Ti", "4i", 0.4213, 0, 0.9288], ["Ti", "4i", 0.4315, 0, 0.4444], ["Ti", "4i", 0.4496, 0, 0.7777], ["S", "4i", 0.0542, 0, 0.3231], ["S", "4i", 0.107, 0, 0.1847], ["S", "4i", 0.1289, 0, 0.5324], ["S", "4i", 0.1302, 0, 0.0284], ["S", "4i", 0.257, 0, 0.2206], ["S", "4i", 0.4277, 0, 0.3092]], "relaxed_in": "r²SCAN", "starting_structure": "a measured one from the Crystallography Open Database"}, "values": {"formation_energy_with_its_atom_put_in_its_element_eV": null, "element_as": null, "change_of_net_moment_muB": null}, "ground_state": {"method": "r²SCAN", "program": "dft", "energy_above_hull_meV_per_atom": 9, "magnetic_order": "ferrimagnetic", "kind_of_order_is_decided_in_this_method": false}, "notes_on_the_results": {"notes": ["Its energy isn't settled. It changes the moments of atoms over 5.3 Å away by up to 0.5 μB, so the supercell has left the crystal's magnetic state. In a supercell of 132 atoms that repeats every 10.0 Å, the calculation gave 4.68 eV for the vacancy on S3, against orthorhombic S₈ (space group Fddd). The cell's net moment changed by −3.52 μB. A lone vacancy's energy in this crystal may be very different, so nothing here counts as a value. A learned potential (PET-OMat) gave DFT its first guess.", "The remaining notes are on the crystal's structure and ground state.", "The magnetic order is undecided, since the lowest states are too close to rank with confidence."]}, "run_times": {"this_property": ["Choice of a supercell: 2 s on 16 vCPUs (AMD EPYC).", "The learned potential PET-OMat, relaxations of a supercell with a vacancy (131 atoms, 6 defect positions): 6.3 min on 16 vCPUs (AMD EPYC).", "r²SCAN relaxation in a fixed cell, 7 runs (12 k-points, spin-polarised): from 7.3 min (131 atoms, 5 steps) to 16 min (131 atoms, 6 steps) on 16 vCPUs (AMD EPYC), summing to 90 min.", "r²SCAN single point, 10 runs (spin-polarised): from 2.0 min (44 atoms, 36 k-points) to 25 min (131 atoms, 72 k-points) on 16 vCPUs (AMD EPYC), summing to 1.9 h.", "Together these used 55 vCPU-hours.", "Its runs, timed or not, include those on the perfect crystal, but not any shared ones behind its element's energy."]}}